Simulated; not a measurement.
{"formula": "Zr2CrZn", "space_group": "P4/mmm", "property": "optical response and colour of a metal", "method": {"name": "r²SCAN", "program": "dft", "known_error": "In our tests on 21 metals, its reflectance near 633 nm missed the measured one by 4 percentage points in the median, but by 19 to 28 in copper, TiN and AuAl₂, and in an earlier test by 38 in VN."}, "notes": ["The spectrum is that of independent particles, without local fields or spin–orbit coupling. The free electrons' damping isn't calculated, but taken as 0.1 eV. The transitions between bands are smeared by 0.1 eV, and their lifetimes, which would smooth peaks and dips, are left out.", "A reflectance is a flat surface's at normal incidence, and the colour is that of its mirror reflection in daylight. They and ε are means over polarisations. The film is free-standing and has that mean ε, and the sunlight is AM1.5G. The sphere is far smaller than the wavelength, and a value for a range is a mean over photon energy.", "These are the figures of the magnetic order that is given, and can change much with that order. The plasma energy and colour can be far off if the moments are false.", "The lowest plasmon is taken as the first energy at which ε₁ rises through zero with an ε₂ under 2, or under 5 if that zero is sharp. The strongest peak of energy loss can lie far higher. Over 8 eV ε₁ often grazes zero, so the plasmon can be many eV wide, and another zero could have counted. Its energy hasn't been tested against measurement.", "The remaining notes are on the crystal's structure and ground state.", "r²SCAN puts the magnetic metals Cr, Fe and Co too low in energy beside many of their compounds, so one that has been made can seem unstable, most of all where that element is among its competing phases.", "r²SCAN can give a metal moments that are too large, or that the real one lacks, and can choose the wrong order."], "structure": {"cell": {"a": 3.265, "c": 6.906}, "sites": [["Zr", "2g", 0, 0, 0.2474], ["Cr", "1c", 0.5, 0.5, 0], ["Zn", "1d", 0.5, 0.5, 0.5]], "relaxed_in": "r²SCAN", "starting_structure": "a calculated one from the Alexandria database"}, "values": {"unscreened_plasma_energy_of_free_electrons_eV": 3.42, "least_unscreened_plasma_energy_over_polarisations_eV": 2.55, "polarisation_of_plasmon_and_onset": "across c", "lowest_plasmon_eV": 16.11, "interband_onset_eV": null, "reflectance_percent": {"450 nm": 50, "550 nm": 52, "633 nm": 54, "650 nm": 55}, "permittivity_at_633_nm": {"ε1": 2.5, "ε2": 23}, "interband_ε2": {"0.5 eV": 32, "0.75 eV": 36, "1 eV": 30, "1.25 eV": 29, "1.5 eV": 25, "2 eV": 22, "3 eV": 17, "5 eV": 8.5}, "colour_CIELAB": {"L*": 77, "a*": 1, "b*": 2, "C*": 2}, "sunlight_absorbed_by_an_opaque_piece_percent": 45, "daylight_through_a_10_nm_film_percent": 21, "width_of_hyperbolic_range_eV": 0.0, "absorption_of_a_small_sphere_in_water_um2_per_um3": {"400 to 700 nm": 13, "700 to 1350 nm": 4.6}, "mean_interband_ε2_from_800_to_2500_nm": 31}, "ground_state": {"method": "r²SCAN", "program": "dft", "energy_above_hull_meV_per_atom": 106, "magnetic_order": "ferromagnetic"}, "notes_on_the_results": {"notes": ["The free electrons' plasma energy is 3.42 eV (3.8 across c and 2.5 along c). The plasmon is given for light polarised across c, where the crystal conducts best. That polarisation's ε₁ first rises through zero at 0.69 eV, but with an ε₂ of 41 that is too damped to count as a plasmon. The lowest zero that is sharp, or has little loss, is the plasmon at 16.11 eV.", "For light polarised across c, the ε₂ of the transitions between bands is already over 1 at 0.3 eV, the lowest energy that is looked at, so no onset is given. A clear window, in which it stays under 1 just above the plasmon, is looked for only where the plasmon lies under 5 eV.", "At 633 nm, depending on the polarisation, it reflects 53% across c and 57% along c, a contrast of 4 points.", "The absorption of a small sphere of it in water has no strong, clear peak between 0.5 and 5 eV, but rises to 63 μm² per μm³ by 5 eV. The sphere's plasmon needs ε₁ near −3.5 and a small ε₂.", "From 2.72 eV to 3.24 eV, ε₁ is negative for one polarisation and positive for another, and that is the widest of several such stretches. But to count as hyperbolic it has to be larger in size than ε₂ in both, and no such range is 0.05 eV wide. Within that stretch it comes nearest at 2.88 eV, where ε is −0.40 + 17i across c and 5.2 + 16i along c."]}, "run_times": {"this_property": ["r²SCAN single point with independent-particle optics (4 atoms, 2,800 k-points, 700-point k-mesh for the optics, 64 bands, k·p interpolation between the k-points, spin-polarised): 2.2 min on 4 vCPUs (Intel Xeon)."]}}